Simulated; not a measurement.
{"molecule": "MnH2", "what": "The cross section and rate for the ionisation of manganese dihydride by electrons, with its polarisability, in the gas", "formula": "H2Mn", "about": "Each species is calculated as one molecule in vacuum, in its lowest form found. Molecules are chosen to fill series, and some have never been made.", "series": ["The ions of MH2, in the gas", "The ions of MnX2, in the gas"], "method": {"structure": "The lowest form found of the neutral, a sextet, from starts that the learned potential OrbMol-v2 proposed. It was relaxed in ωB97X-D3(BJ), in PySCF.", "cross_section": "The binary-encounter-Bethe (BEB) model of Kim and Rudd (Phys. Rev. A 50, 3954), a formula with no fitted constant, on the binding and kinetic energies of Hartree–Fock orbitals from PySCF 2.15.1. Those are in def2-TZVP. The level with the largest share (100%) of the orbital that ωB97X-D3(BJ)'s ion lacks is moved to ωB97M-V's vertical ionisation energy, as is any that lies above that, and the others keep Hartree–Fock's energies, which are often too deep. The rates depend strongly on those levels, so they're rougher than the peak. It's the total over all the ions that a collision gives, but leaves out excitation followed by autoionisation. Orbitals of like energies are listed together. Atoms beyond Ne have that basis uncontracted, and SBKJC core potentials, after Huo and Kim (Chem. Phys. Lett. 319, 576). Ionisation from those cores is left out.", "on_G₀W₀'s_levels": "The same sum, on ωB97X-D3(BJ)'s orbitals in that basis, with their binding energies from PySCF's G₀W₀ (density-fitted, by analytic continuation), and with no level moved. Each estimates a band of the photoelectron spectrum, without spin–orbit coupling, though beyond about 20 eV a real band often breaks up into satellites. Levels that DFT puts deeper than 40 eV only keep DFT's energies, and are marked so. A level's make-up is Löwdin's, in the free atoms' orbitals. Each spin has levels of its own, which only roughly stand for the ion's multiplets.", "dipole_and_polarisability": "ωB97M-V without its VV10 term, in PySCF, with all electrons in x2c-TZVPPall and diffuse functions. The polarisability is the electronic part alone, from the dipole in small static fields."}, "checks_against_measurements": ["On 1 measured peak cross section of a transition metal's compound, BEB on Hartree–Fock's levels is off by 0.30 Å² (2.0%), but that is too few to judge. BEB on G₀W₀'s levels is off by 9.7%.", "The rates, and the cross sections away from the peak, aren't checked.", "On 23 measured first photoelectron bands of transition metals' compounds (mostly closed shells), G₀W₀ is off by a mean of 0.25 eV (2.6%) and at most 0.7 eV, which passes the limit of 5% that was set beforehand. Their deeper levels aren't checked.", "On 16 measured polarisabilities (of hydrides, halides, three metallocenes and OsO4), ωB97M-V is off by a mean of 0.31 Å³ (3.6%), which passes the limit of 6% that was set beforehand, as do its trends. It had no case like this one, so this counts as unchecked."], "vertical_ionisation_energy_eV": {"ωB97M-V": 9.83, "PBE0-D3(BJ)": 9.59, "r²SCAN-D4": 9.49, "B2GP-PLYP-D3(BJ)": 9.69, "CCSD(T)": 9.76}, "Hartree–Fock_orbitals_[binding_eV,kinetic_eV,electrons]": [[9.7, 14.9, 1, "moved to the ionisation energy"], [10.3, 15.2, 1, "moved to the ionisation energy"], [11.2, 25.6, 1], [12.1, 15.8, 1], [17.2, 149.7, 1], [17.3, 174.1, 4], [60.8, 92.3, 3], [75.2, 94.7, 3], [99.8, 50.4, 1], [111.8, 51.3, 1]], "BEB_cross_section_Å²": {"10 eV": 0.0339, "12 eV": 0.491, "15 eV": 1.38, "20 eV": 2.54, "30 eV": 3.87, "50 eV": 4.62, "70 eV": 4.64, "100 eV": 4.41, "200 eV": 3.53, "500 eV": 2.17, "1000 eV": 1.36}, "its_peak": {"eV": 60, "Å²": 4.67}, "BEB_rate_coefficient_for_Maxwellian_electrons_m³_per_s": {"kT = 2 eV": {"value": 2.4e-16, "with_the_methods'_highest_and_lowest_ionisation_energies": [2.4e-16, 2.7e-16]}, "kT = 3 eV": {"value": 1.7e-15, "with_the_methods'_highest_and_lowest_ionisation_energies": [1.7e-15, 1.9e-15]}, "kT = 5 eV": {"value": 9.5e-15, "with_the_methods'_highest_and_lowest_ionisation_energies": [9.5e-15, 1e-14]}, "kT = 10 eV": {"value": 4.1e-14, "with_the_methods'_highest_and_lowest_ionisation_energies": [4.1e-14, 4.3e-14]}}, "on_G₀W₀'s_levels": {"G₀W₀_levels_[binding_eV,kinetic_eV,electrons,make-up]": [[9.8, 15.6, 2, "96% H 1s"], [10.9, 50.6, 1, "50% Mn 4s, 30% H 1s"], [11.7, 23.2, 1, "57% H 1s, 29% Mn 4s"], [13.6, 174.2, 2, "99% Mn 3d"], [14.0, 174.1, 2, "99% Mn 3d"], [14.1, 121.8, 1, "77% Mn 3d"], [56.2, 92.3, 3, "100% Mn 3p", "DFT's"], [62.7, 94.3, 3, "100% Mn 3p", "DFT's"], [89.1, 50.3, 1, "99% Mn 3s", "DFT's"], [95.2, 51.1, 1, "99% Mn 3s", "DFT's"]], "BEB_cross_section_Å²": {"10 eV": 0.0371, "12 eV": 0.501, "15 eV": 1.38, "20 eV": 2.62, "30 eV": 3.99, "50 eV": 4.83, "70 eV": 4.93, "100 eV": 4.77, "200 eV": 3.9, "500 eV": 2.44, "1000 eV": 1.53}, "its_peak": {"eV": 68, "Å²": 4.93}, "BEB_rate_coefficient_for_Maxwellian_electrons_m³_per_s": {"kT = 2 eV": 2.4e-16, "kT = 3 eV": 1.7e-15, "kT = 5 eV": 9.7e-15, "kT = 10 eV": 4.3e-14}, "agreement": "Its first level, at 9.79 eV, is within 1% of ωB97M-V's vertical ionisation energy. Its peak is 6% above that on Hartree–Fock's levels, and its rate at kT = 3 eV is 1% above theirs."}, "in_ωB97M-V": {"dipole_moment_D": 0.01, "mean_polarisability_Å³": 5.54}, "atoms_in_ωB97X-D3(BJ)_Å": "Mn 0.000 0.000 0.000; H -1.425 0.357 0.849; H 1.426 -0.355 -0.848", "run_times": ["ωB97X-D3(BJ) relaxations of a neutral species, with its vibrations, and its single points in four functionals and with spin–orbit coupling, and its ions at that structure, its Hartree–Fock orbitals and its dipole in small fields, in PySCF (3 atoms): 154 s on 4 vCPUs (AMD EPYC).", "ωB97X-D3(BJ) single points of a neutral and its cation, with the neutral's Hartree–Fock orbitals and G0W0 levels, in PySCF (3 atoms): 16 s on 4 vCPUs (AMD EPYC)."]}